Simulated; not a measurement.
{"formula": "Ge3SeS2", "space_group": "P2_1/m", "property": "electric field gradients and quadrupole couplings", "method": {"name": "r²SCAN+rVV10", "program": "dft", "known_error": "In our tests on 74 crystals, 83 quadrupole couplings of various elements lay typically 10% from the measured ones, and within 25% four times in five, though small ones can be far off."}, "notes": ["The gradients are for atoms at rest. Vzz is the tensor's principal value of largest size. A coupling is the size of eQVzz/h, for the isotope's tabulated quadrupole moment Q (Stone, IAEA, INDC(NDS)-0833, 2021). A site's number counts its element's sites in the structure's order."], "caution": "Some of these results are doubtful; see the notes after them.", "values": {"sites": {"Ge1": {"Vzz_1e21_V_per_m2": -7.55, "asymmetry": 0.6, "isotope": "73Ge", "quadrupole_coupling_size_MHz": 35.8, "highest_NQR_line_MHz": 5.78}, "Ge2": {"Vzz_1e21_V_per_m2": -8.02, "asymmetry": 0.48, "isotope": "73Ge", "quadrupole_coupling_size_MHz": 38.0, "highest_NQR_line_MHz": 6.21}, "Ge3": {"Vzz_1e21_V_per_m2": -8.52, "asymmetry": 0.93, "isotope": "73Ge", "quadrupole_coupling_size_MHz": 40.4, "highest_NQR_line_MHz": 6.23}, "Se": {"Vzz_1e21_V_per_m2": -4.45, "asymmetry": 0.59}, "S1": {"Vzz_1e21_V_per_m2": 3.16, "asymmetry": 0.58, "Vzz_axis": "along b", "isotope": "33S", "quadrupole_coupling_size_MHz": 5.3, "highest_NQR_line_MHz": 2.8}, "S2": {"Vzz_1e21_V_per_m2": 3.07, "asymmetry": 0.28, "Vzz_axis": "along b", "isotope": "33S", "quadrupole_coupling_size_MHz": 5.16, "highest_NQR_line_MHz": 2.61}}}, "structure": {"cell": {"a": 5.785, "b": 3.664, "c": 12.435, "beta": 98.87}, "sites": [["Ge", "2e", 0.1215, 0.25, 0.1519], ["Ge", "2e", 0.255, 0.25, 0.4931], ["Ge", "2e", 0.3393, 0.25, 0.8312], ["Se", "2e", 0.5227, 0.25, 0.2841], ["S", "2e", 0.7333, 0.25, 0.9491], ["S", "2e", 0.9478, 0.25, 0.6117]], "relaxed_in": "r²SCAN+rVV10", "starting_structure": "a calculated one from the Alexandria database"}, "ground_state": {"method": "r²SCAN+rVV10", "program": "dft", "energy_above_hull_meV_per_atom": 64, "magnetic_order": "none"}, "notes_on_the_results": {"notes": ["By Löwdin's projections, S1's p orbital along the axis of Vzz holds 1.42 electrons, and the two across it 1.52 each on average; S2's p orbital along the axis of Vzz holds 1.43 electrons, and the two across it 1.52 each on average. These counts move charge from anions to cations, so they compare only between sites with like neighbours, and to about 0.03 electron. In our tests an imbalance of under 0.2 electron followed the gradient poorly.", "Where the asymmetry is near 1, Vzz's sign and axis say little.", "The remaining notes are on the crystal's structure and ground state.", "At its size, the gap in r²SCAN+rVV10 is typically 20 to 40% too narrow, by our tests, and can be under half the real one."]}, "run_times": {"this_property": ["r²SCAN+rVV10 single point with electric field gradients (12 atoms, 144 k-points): 8 s on 16 vCPUs (AMD EPYC).", "r²SCAN+rVV10 single point (12 atoms, 144 k-points): 11 s on 16 vCPUs (AMD EPYC).", "Together these used 5.1 vCPU-minutes."]}}